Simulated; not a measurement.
{"property": "capture of carriers at a defect's level", "host": "monoclinic HfO₂", "formula": "HfO2", "space_group": "P2_1/c", "defect": "an interstitial Fe", "symbol": "Fe_i", "level": "(0/-1)", "series": ["Capture at the levels of Fe_i in monoclinic HfO₂", "Capture at the (0/-1) level of Fe_i in monoclinic HfO₂, alone and with a neighbouring defect", "Capture at the (0/-1) level of interstitials in monoclinic HfO₂", "Capture at the (0/-1) level of interstitial Fe, in several hosts"], "method": "Every value is calculated by DFT, and not measured, in our plane-wave PAW DFT code. Each is under its method's name: the screened hybrid HSE06; DD-r²SCAN, which is r²SCAN with a share of 1/ε∞ = 0.22 of unscreened exact exchange; the middle-range hybrid HISS; or plain r²SCAN, whose gap is too narrow. The cell has 144 sites, on r²SCAN's lattice, with one mean-value k-point and smooth cutoffs centred on 510 eV (HSE06 and HISS) and 540 eV (DD-r²SCAN and r²SCAN). Each charge's start came from a search of many sites, shapes and spins in r²SCAN and HSE06. HSE06 relaxed those starts. To find two states that a downhill path joins, one charge's structure is then given the other charge and relaxed. Each method relaxed both states at those spins, and followed each along the line through the minima, with closed shells kept unpolarised. Lower electronic states were searched for at both minima's structures, and not at the other points. The points take a looser SCF tolerance than the default, which moved a test's energy by under 0.2 meV. Where the carrier leaves its orbital on the defect, the difference of the two curves is extended as a straight line. Levels have Kumagai and Oba's correction (Phys. Rev. B 89, 195205), and count from that method's own band edges. The ions beyond the cell are added, as a second vibration that a point charge displaces, to the relaxation energies, Huang–Rhys factors, light, barriers and cross-sections. Cross-sections follow Alkauskas, Yan and Van de Walle (Phys. Rev. B 90, 075202), on each method's anharmonic curves. All take HSE06's electron–phonon coupling with the bands within 26 meV of the edge, uncorrected for the cell's charge, and a point charge's Sommerfeld factor at HSE06's harmonic mean mass. That analysis is by our own code. There is no spin–orbit coupling, dispersion term, vibrational entropy or narrowing of the gap by vibrations.", "lab_check": {"result": "This kind missed most of the marks that were set before it was compared with measurements. Only its levels passed. The figures are HSE06's, mostly for Si, Ge and GaN, and no gate oxide or silicon nitride was checked.", "levels": "Passed in HSE06 and DD-r²SCAN, and missed in the other two. 55 of 57 were found, and missed by 0.13 eV on average (10% of the gap), and by up to 0.67. DD-r²SCAN's missed by 0.13, HISS's by 0.18 and r²SCAN's by 0.28. Differences within a host missed by 0.14 eV, which is 90% of their mean size, though those over 0.2 eV had the right sign in 93% of pairs. The only three in oxides (Ga₂O₃ and ZnO) were all about 0.4 eV too shallow (34 to 71% of their depth). HSE06's gaps of GaN and AlN are 8% too narrow, and the other hybrids' 5 to 16% too wide. Oxides' gaps may be further off.", "relaxation_energies": "Missed. 20 were too large by 0.17 eV on average (53% of the measured mean), as an offset and not a factor, and the other hybrids' were larger still. In GaN about 0.07 eV of that comes from how the measured ones are defined. Changes within a host were good to 28%, and those over 0.1 eV had the right sign in 96% of pairs. Ten phonon energies were 37% too low, largely as they leave out the ions beyond the cell.", "light": "Missed. All 16 energies were too low, by 0.45 eV on average (17%; DD-r²SCAN's missed by 12% and HISS's by 11%) and by up to 1.3 in ZnO, though changes over 0.2 eV within a host all had the right sign. Ten widths in GaN were within 11% on average, but their order was unreliable.", "cross_sections": "Missed badly. 30 of 44 got a value. The 16 that release under three times their relaxation energy were off by a median factor of 10, and by up to 10⁵. The other 14 were off by a median factor of about 6,000, and by up to 10¹⁰ or more, nearly all too low, as were all 7 at attractive centres.", "barriers": "Missed. The cross-sections' own had a value for only 11, which missed by 0.02 eV on average, or as much as their size. Of the 16 classical barriers on the curves, 8 were under 0.1 eV, and the rest were 0.12 to 2.3 eV. So a high barrier or a small cross-section here doesn't show that the real capture is slow."}, "known_error": "A random sample, of 69 levels of 25 defects, was repeated in HSE06 in a cell about twice as large, at one k-point. In gaps over 2 eV the levels moved by 0.3% of the gap on average, the relaxation energies by 1.5% of their mean and the barriers by 5% of theirs. In narrower gaps those were 1.3%, 7% and 27%, the last mostly in a few cases. Cross-sections typically moved under twofold, but at worst by over 10⁵ (in Ge). By the later, fuller set of those repeats, about one in nine distances between the minima, and one in seven Huang–Rhys factors, moved by 10% or more. Searching 26 crossings in all coordinates changed their barriers by about 20% of their mean, and lowered 5 by over 0.1 eV. In a small cell, VASP's HSE06 repeated 172 sums of the two relaxation energies to 0.3% of their mean in the wider gaps, and to 0.5% in the narrower. In one more it ended in another electronic state, and was 55% higher. A barrier that rests on an extended curve is rough. Searching 47 defects again, with three times the random moves, found a state that was over 0.1 eV lower at 5 of their 154 stable charges (3%), all in oxides.", "definitions": "Q is the mass-weighted distance along the straight line from the higher charge's minimum (x = 0) to the lower's (x = 1). A charge's relaxation energy is its energy at the other's structure above its own minimum. Its phonon energy is from the cell's curvature along Q about that minimum, and its Huang–Rhys factor counts the phonons in its relaxation. A barrier on the curves is the least classical energy at which the two states meet, with the carrier at its band's edge. Tunnelling or a crossing off the line can make a real activation energy far lower, and a repulsive centre's field adds to it. Marcus's is (released − λ)²/4λ, for the mean relaxation energy λ, where the two are within twofold. A capture is inverted if it releases more than the final charge's relaxation energy. Light's energies are vertical ones, between the level and that band's edge. They're given where they lie in the gap and both charges keep the carrier on the defect, and don't show that it glows. A width is at half height, for a Gaussian. It takes one vibration along the line for all those in the cell, and so is narrower than they would give wherever soft and stiff ones both take part. A cross-section is for direct capture by many phonons alone, into one final structure, and is the coefficient over √(3kT/m), with the density-of-states mass. It leaves out capture through excited or hydrogen-like states, other vibrations, Auger capture and light, so a real one can be far larger. The carrier is taken to be in its band, though many oxides trap holes by themselves. A host's atom between the sites, with an empty site beside it, has sometimes just swung aside by about 1 Å, with its bonds whole. A small v is a vacancy.", "notes_with_values_in_HSE06_unless_they_name_another_method": ["In this host HSE06 traps a hole with no defect, about 0.11 eV from its band's edge. So a defect binds one only by as much as its level is deeper than that.", "Some of these results are doubtful; see the notes after them."], "band_gap_eV": {"HSE06": 5.72, "DD-r²SCAN": 6.58, "HISS": 6.58, "r²SCAN": 4.59}, "level_above_valence_band_eV": {"HSE06": 5.12, "DD-r²SCAN": 5.78, "HISS": 6.0, "r²SCAN": 3.97}, "distance_between_the_minima_u½Å": {"HSE06": 3.74, "DD-r²SCAN": 3.68, "HISS": 2.99, "r²SCAN": 4.3}, "longest_move_of_an_atom_Å": {"HSE06": 0.3, "DD-r²SCAN": 0.33, "HISS": 0.21, "r²SCAN": 0.37}, "part_of_each_relaxation_energy_from_ions_beyond_the_cell_eV": 0.28, "states": [{"charge": 0, "net_spin_μB": 2, "structure_in_HSE06": "One Fe lies between the sites, with 6 O at 1.96 to 2.52 Å and 4 Hf at 2.54 to 2.74 Å.", "relaxation_energy_eV": {"HSE06": 0.79, "DD-r²SCAN": 0.85, "HISS": 0.84, "r²SCAN": 0.75}, "phonon_energy_meV": {"HSE06": 18, "DD-r²SCAN": 20, "HISS": 22, "r²SCAN": 17}, "Huang_Rhys_factor": {"HSE06": 32.0, "DD-r²SCAN": 32.0, "HISS": 29.0, "r²SCAN": 30.0}}, {"charge": -1, "net_spin_μB": 1, "structure_in_HSE06": "One Fe lies between the sites, with 4 O at 1.95 to 2.20 Å and 5 Hf at 2.55 to 2.74 Å.", "relaxation_is_a_rough_one_from_an_extended_curve_in": "r²SCAN", "relaxation_energy_eV": {"HSE06": 1.05, "DD-r²SCAN": 1.1, "HISS": 0.91, "r²SCAN": 1.16}, "phonon_energy_meV": {"HSE06": 24, "DD-r²SCAN": 25, "HISS": 26, "r²SCAN": 24}, "Huang_Rhys_factor": {"HSE06": 35.0, "DD-r²SCAN": 36.0, "HISS": 27.0, "r²SCAN": 40.0}}], "electron_capture": {"reaction": "Fe_i(0) + e⁻ → Fe_i(-1)", "centre": "neutral", "energy_released_eV": {"HSE06": 0.6, "DD-r²SCAN": 0.8, "HISS": 0.58, "r²SCAN": 0.61}, "barrier_on_the_curves_eV": {"HSE06": 0.04, "DD-r²SCAN": 0.02, "HISS": 0.03, "r²SCAN": 0.06}, "Marcus's_barrier_eV": {"HSE06": 0.03, "DD-r²SCAN": 0.01, "HISS": 0.02, "r²SCAN": 0.03}, "absorbed_light_that_frees_the_carrier_eV": {"HSE06": 1.39, "DD-r²SCAN": 1.66, "HISS": 1.42, "r²SCAN": 1.37}, "direct_multiphonon_cross_section_at_300_K_cm²": {"HSE06": 1.6e-16, "DD-r²SCAN": 4.2e-16, "HISS": 2e-16, "r²SCAN": 9.6e-17}, "its_range_among_the_hybrids_in_decades": 0.4, "in_HSE06": {"coupling_eV_per_u½Å": 0.0053, "coupling_taken_at": "Fe_i(-1)", "Sommerfeld_factor_at_300_K": 1.0, "coefficient_at_300_K_cm³_per_s": 1.5e-09, "cross_section_cm²": {"150 K": 1.4e-16, "450 K": 1.6e-16}, "its_activation_energy_near_300_K_eV": 0.0}}, "hole_capture": {"reaction": "Fe_i(-1) + h⁺ → Fe_i(0)", "centre": "attractive", "energy_released_eV": {"HSE06": 5.12, "DD-r²SCAN": 5.78, "HISS": 6.0, "r²SCAN": 3.97}, "barrier_rests_on_an_extended_curve_in": "HSE06, DD-r²SCAN and r²SCAN", "barrier_on_the_curves_eV": {"HSE06": "over 2.5", "DD-r²SCAN": "over 2.5", "HISS": "over 2.5", "r²SCAN": "over 2.5"}, "Marcus's_barrier_eV": {"HSE06": "over 2.5", "DD-r²SCAN": "over 2.5", "HISS": "over 2.5", "r²SCAN": 2.37}, "emitted_light_eV": {"HSE06": 4.33, "DD-r²SCAN": 4.92, "HISS": 5.16, "r²SCAN": 3.22}, "its_width_at_0_K_eV": {"HSE06": 0.42, "DD-r²SCAN": 0.42, "HISS": 0.45, "r²SCAN": 0.4}, "doubts_on_the_cross_section": "In HSE06 the capture releases over three times its relaxation energy, where one vibration gives far too little, and other routes usually take over. An attractive centre often captures much faster through its hydrogen-like states.", "direct_multiphonon_cross_section_at_300_K_cm²": {"HSE06": "under 1e-24", "DD-r²SCAN": "under 1e-24", "HISS": "under 1e-24", "r²SCAN": "under 1e-24"}, "in_HSE06": {"coupling_eV_per_u½Å": 0.0065, "coupling_taken_at": "Fe_i(-1)", "Sommerfeld_factor_at_300_K": 15.0}}, "agreement_between_methods": {"the_level_lies": {"in the gap's upper half": "HSE06, DD-r²SCAN, HISS and r²SCAN"}, "the_lower_barrier_on_the_curves_is": {"the electron's": "HSE06, DD-r²SCAN, HISS and r²SCAN"}, "the_electron's_capture_is": {"not inverted": "HSE06, DD-r²SCAN, HISS and r²SCAN"}, "the_hole's_capture_is": {"inverted": "HSE06, DD-r²SCAN, HISS and r²SCAN"}, "range_of_λ_among_the_hybrids_as_percent_of_its_mean": 11}, "atoms_in_HSE06": {"orbital_that_takes_the_carrier": "By Löwdin's projections at x = 0.5 and one k-point, which can make like atoms differ, it has 78% on Fe1 (mostly d), and 1% on the half of the atoms that is furthest from the defect.", "bonds_and_near_distances_that_change_most_Å_from_0_to_-1": ["O5–Fe1 2.413 → 2.940", "O4–Fe1 2.406 → 2.203", "Hf4–Fe1 2.742 → 2.549", "Hf5–Fe1 2.865 → 2.698", "O4–Hf6 2.321 → 2.226", "O7–Hf1 2.180 → 2.264"], "columns": "atom | place at x = 0, in Å from the defect's middle | move to x = 1, in Å | moments at x = 0 and 1, in μB | Bader charges likewise", "nearest_atoms": ["Fe1 | 0.00 0.00 0.00 | -0.12 0.12 -0.24 | 2.50 1.52 | 0.58 0.19", "O1 | 0.75 -1.28 -1.29 | 0.00 0.00 0.02 | 0.01 -0.02 | -1.35 -1.34", "O2 | 1.24 1.57 -0.32 | 0.03 0.03 0.02 | 0.03 0.01 | -1.37 -1.36", "O3 | -1.62 0.99 0.75 | 0.00 0.02 -0.03 | 0.01 -0.01 | -1.40 -1.40", "O4 | -1.14 1.05 -1.84 | -0.05 0.04 -0.07 | 0.03 0.03 | -1.42 -1.41", "O5 | 0.18 -1.96 1.40 | -0.09 -0.22 0.17 | 0.01 -0.01 | -1.36 -1.36", "O6 | 0.68 0.58 2.35 | 0.05 -0.02 0.01 | 0.02 0.02 | -1.37 -1.37", "Hf1 | -1.11 -0.54 2.23 | 0.08 -0.01 -0.11 | -0.09 -0.08 | 2.63 2.60", "Hf2 | 2.44 -0.08 -0.97 | -0.04 0.01 0.02 | -0.07 -0.06 | 2.65 2.63", "Hf3 | -0.63 -2.63 -0.44 | 0.01 0.06 0.06 | -0.16 -0.12 | 2.62 2.58", "Hf4 | -0.57 2.64 -0.50 | 0.00 -0.01 0.01 | -0.02 -0.05 | 2.70 2.64", "Hf5 | -2.73 -0.12 -0.88 | 0.00 0.00 -0.02 | -0.12 -0.09 | 2.67 2.62", "O7 | -2.11 1.03 3.36 | 0.01 0.01 -0.03 | 0.00 0.00 | -1.41 -1.41", "Hf6 | -2.36 2.09 -3.52 | 0.00 -0.01 0.00 | 0.00 0.01 | 2.77 2.77"]}, "curves_in_HSE06": {"columns": "x | Q in u½Å | the cell's energy in eV above its own minimum, of Fe_i(0) | of Fe_i(-1). Brackets mark a point that the curve leaves out, as one charge's electrons are changing their state there or before it, and a dash one that wasn't obtained.", "points": ["-1.50 | -5.60 | 2.697 | –", "-1.23 | -4.60 | 1.484 | –", "-0.92 | -3.46 | 0.683 | –", "-0.54 | -2.04 | 0.191 | (0.928)", "0.00 | 0.00 | 0.000 | 0.762", "0.25 | 0.94 | 0.030 | 0.461", "0.50 | 1.87 | 0.118 | 0.219", "0.75 | 2.81 | 0.270 | 0.058", "1.00 | 3.74 | 0.503 | 0.000", "1.39 | 5.22 | 1.087 | 0.164", "1.74 | 6.53 | 1.873 | 0.619", "2.10 | 7.85 | 2.964 | 1.412", "2.47 | 9.23 | (4.443) | 2.600"]}, "host_crystal": {"primitive_cell_Å": ["5.1136 0.0000 -0.0068", "0.0000 5.1816 0.0000", "-0.8647 0.0000 5.2237"], "supercell_matrix": [[-1, 2, -1], [1, 2, 1], [2, -1, -1]], "nearest_image_Å": 12.4, "means_over_directions_in_r²SCAN": {"optical_permittivity": 4.55, "static_permittivity": 17.6, "mean_longitudinal_optical_phonon_meV": 83}, "masses_of_one_band_and_valley_in_HSE06": {"electron": {"density_of_states": 1.6, "harmonic_mean": 1.3}, "hole": {"density_of_states": 3.1, "harmonic_mean": 2.7}}}, "notes_on_the_results": {"notes_with_values_in_HSE06_unless_they_name_another_method": ["At the other charge's structure Fe_i(-1) has a lower electronic state than the one whose values are given: by 0.16 eV in DD-r²SCAN (net spin 3 μB)."]}, "run_times": ["HSE06 relaxation and search for lower electronic states in our DFT code, 3 runs (145 atoms): 51 to 57 s each on one H100.", "HSE06 in our DFT code: both charges' relaxations, the points of both curves, and the searches for lower electronic states (145 atoms): 370 s on one H100.", "HSE06 relaxation of the perfect supercell, and band edges in the primitive cell, in our DFT code (144 atoms): 19 s on one H200.", "HSE06 electron–phonon couplings with the band edges in our DFT code (145 atoms): 140 s on one H100.", "DD-r²SCAN in our DFT code: both charges' relaxations, the points of both curves, and the searches for lower electronic states (145 atoms): 520 s on one H100.", "DD-r²SCAN relaxation of the perfect supercell, and band edges in the primitive cell, in our DFT code (144 atoms): 17 s on one H200.", "HISS in our DFT code: both charges' relaxations, the points of both curves, and the searches for lower electronic states (145 atoms): 467 s on one H100.", "HISS relaxation of the perfect supercell, and band edges in the primitive cell, in our DFT code (144 atoms): 49 s on one H200.", "r²SCAN in our DFT code: both charges' relaxations, the points of both curves, and the searches for lower electronic states (145 atoms): 3,824 s on 32 vCPUs (Intel Xeon).", "r²SCAN relaxation of the perfect supercell, and band edges in the primitive cell, in our DFT code (144 atoms): 20 s on 32 vCPUs (AMD EPYC)."]}